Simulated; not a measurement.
{"formula": "Ta2VPt", "space_group": "Ama2", "property": "magnetic ground state among collinear orders", "method": {"name": "r²SCAN", "program": "dft", "known_error": "On metals of V to Ni other than oxides and halides in our tests, it told rightly whether a magnet has a net moment or is an antiferromagnet in 82 of 96, made strong magnets' net moments 14% too large on average, and gave moments to 13 of 22 that have no magnetic order. Its competing phases and elements may have used any of our builds. Put on one zero, their energies agreed within 0.13 meV per atom in nine of ten, but about one magnetic run in fifty ended in another state."}, "notes": ["The moments are spins alone, and a site's is that within a sphere whose radius is about 0.4 of its atom's shortest bond.", "A label such as Ta2 counts that element's sites, in the structure's order.", "The values with spin–orbit coupling rest on a further run, with no atom moved and the spins started along c. All the others leave it out.", "Plain r²SCAN's moments in the antiferromagnetic metals that we tested were about right where the measured ones are large, but 1 to 2 μB too high where those are about 2 μB or less. Plain r²SCAN also gives moments, small or large, to many metals that have no magnetic order."], "caution": "Some of these results are doubtful; see the notes after them.", "structure": {"cell": {"a": 5.113, "b": 7.153, "c": 7.088}, "sites": [["Ta", "4a", 0, 0, 0], ["Ta", "4b", 0.25, 0.1259, 0.3869], ["V", "4b", 0.25, 0.3757, 0.1374], ["Pt", "4b", 0.25, 0.2538, 0.7585]], "relaxed_in": "r²SCAN", "starting_structure": "a calculated one from the Open Quantum Materials Database"}, "values": {"magnetic_order": "antiferromagnetic", "kind_of_order_is_decided_in_this_method": false, "net_moment_μB_per_formula_unit": 0.0, "site_moments_μB": {"Ta2": [0.11, -0.11], "V": [0.96, -0.96]}, "with_spin_orbit": {"sizes_of_spin_moments_μB": {"V": 0.94}}, "without_it_on_the_same_k_points": {"sizes_of_spin_moments_μB": {"V": 0.97}}, "list_of_orders": [{"order": "the ground state's order (spins opposed in all of the V–V pairs at 3.12 Å, all at 4.72 Å and none at 5.03 Å)", "energy_meV_per_magnetic_atom": -0.4}, {"order": "parallel spins", "energy_meV_per_magnetic_atom": 0}, {"order": "spins opposed in none of the V–V pairs at 3.12 Å, half at 4.72 Å and half at 5.03 Å", "energy_meV_per_magnetic_atom": 11.4}, {"order": "spins opposed in all of the V–V pairs at 3.12 Å, half at 4.72 Å and half at 5.03 Å", "energy_meV_per_magnetic_atom": 19.1}]}, "ground_state": {"method": "r²SCAN", "program": "dft", "energy_above_hull_meV_per_atom": 10}, "notes_on_the_results": {"notes": ["By their coarse meshes of k-points, the list's energies can be several meV off.", "The magnetic order is undecided, since the lowest states are too close to rank with confidence. One of them has a net moment of 0.9 μB per formula unit, and the values are for another. Spins are opposed in all of the V–V pairs at 3.11 Å. The spins form alternating (100) layers, 2.6 Å apart.", "This is the lowest state found from 11 collinear starts. The list's distances and energies, per V, are from rougher runs with fewer k-points, on the structure relaxed from parallel spins. With the two compared states relaxed and with the full k-points, this state lies 2.6 meV per V below parallel spins. The list leaves out further states, from +28 up."]}}